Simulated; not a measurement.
{"material": "amorphous SiO₂/largely crystalline HfO₂ with an oxide layer of 75% Ta and 25% Sn", "family": "dipole layers between amorphous silica and largely crystalline hafnia", "design": {"dopant": "Ta", "codopant": "Sn", "share": 25}, "added_cations_1e14_per_cm2": {"Sn": 1.81, "Ta": 5.44}, "method": "Learned potentials made this structure. NEP89 quenched the two films, and PET-MAD relaxed them, and then, with every mass set to 25 u, melted the middle of the stack at 5000 K, held it at 3200 K for 4.5 ps, cooled it to 1400 K in 9 ps and then to 100 K, and relaxed it. r²SCAN at 500 eV (PAW, Γ point, dipole correction) then relaxed it for up to 12 steps, towards 0.12 eV/Å. Atoms tagged 0 stayed where the potentials put them, and those tagged 2 moved as one body. The undoped stacks' and crystalline oxides' values were calculated beforehand in the DFT code, with the same PAW files. A threshold shift is the vacuum step of a blank, which is the same stack with a layer of HfO₂, less this stack's.", "check_against_measurements": "This method missed its check: for six elements, differences between mean shifts were 0.32 V off, where 0.25 was allowed and predicting no change gives 0.44. That supports a large change's direction, and not its size. The other quantities are unchecked. No measured shift was compared for Sn.", "limits": "There is no silicon channel, gate metal or fixed charge, and the layer was put at the interface by hand. The potentials have no explicit long-range electrostatics. PET-MAD's energies favour large dipoles more than r²SCAN's do, so it probably exaggerates differences between layers. The slab's free faces can set its gap. The melt's height is fixed by an assumed volume for each oxide, which the added thickness mostly repeats.", "note": "This is one small glass. Its step scatters from glass to glass by 0.6 to 1.2 V, depending on the layer, so only the mean of many is a prediction. A state's shares are as the DFT code divides it among the atoms, and another division would give other shares.", "zero_of_the_shifts": "The blank only adds HfO₂ to HfO₂, which should shift nothing, yet its vacuum step lies 0.26 ± 0.05 V from that of the stack with no layer, for an unknown cause. So the zero of these shifts is unsure by about that much, and those from the blank were mostly more negative than the measured ones. This layer's mean shift is negative from the blank and positive from the stack with no layer, so the calculation doesn't show which way it moves a threshold.", "threshold_shift_of_all_cells_V": {"mean": -0.155, "standard_error": 0.073, "cells": 118, "mean_from_the_stack_with_no_layer": 0.145}, "r2SCAN": {"vacuum_step_hafnia_less_silica_eV": -1.145, "slab_gap_eV": 2.371, "highest_filled_state_shares": {"O": 0.94, "Si": 0.0, "Hf": 0.04, "Ta": 0.01, "Sn": 0.0}, "lowest_empty_state_shares": {"O": 0.52, "Si": 0.04, "Hf": 0.02, "Ta": 0.03, "Sn": 0.4}, "threshold_shift_V": -0.131, "largest_force_left_eV_per_angstrom": 0.3, "dopants": {"Sn": {"effective_coordination_number": 4.11, "oxygen_bond_angstrom": 2.004, "share_of_its_oxygens_on_Si": 0.33, "share_of_its_oxygens_on_Hf": 0.56}, "Ta": {"effective_coordination_number": 5.42, "oxygen_bond_angstrom": 1.964, "share_of_its_oxygens_on_Si": 0.12, "share_of_its_oxygens_on_Hf": 0.69}}, "Si_O_Si_bridges": 45, "oxygens_on_one_Si": 6, "O_O_bonds": 0}, "structure_from_the_learned_potentials": {"cell_angstrom": [10.5, 10.5, 30.0], "elements": "O O O O O O Si O Si Si Si O O O O O Si Si Si O O O O O O Si Si Si O O O Si O O O O Si O O O O Si O O O O Si Si O O Si Si O O Si O O O O O Si Si Si Si O O O Si O O O Si O O Hf O O Hf Hf Hf O O O Hf O O O O Hf O O O Hf O O Hf O O O O Hf O Hf O O Hf O O O O O O Hf Hf Hf O Hf Hf O O O Hf Hf O Hf O O O Hf O Hf O O O O O O O O Hf Hf O O Hf Ta Sn O O O O O O O O O Ta O O Ta O O O Ta O Sn O Ta O O O Ta", "tags": "010001100100101110101101100111011110100001101111011100001100000110101010222211121121122122122121222111221222211122111111122211121211212121222211111111111111111111111111111", "positions_angstrom": [[2.609, 7.785, 8.412], [8.304, 8.406, 11.899], [5.663, 5.964, 8.629], [4.306, 8.141, 6.464], [8.296, 1.01, 6.301], [5.936, 7.238, 11.766], [7.36, 2.0, 12.842], [8.242, 5.737, 7.624], [5.286, 4.387, 8.563], [9.071, 4.382, 11.718], [10.488, 8.053, 6.578], [6.395, 3.799, 7.554], [1.574, 4.411, 10.489], [2.153, 3.563, 5.844], [5.201, 3.669, 9.996], [1.594, 9.146, 12.984], [1.491, 4.83, 12.092], [8.825, 5.439, 6.138], [1.265, 8.3, 9.238], [3.838, 4.085, 7.901], [4.895, 0.984, 10.292], [2.088, 6.352, 12.368], [0.274, 1.742, 6.134], [6.073, 2.493, 12.053], [10.267, 0.145, 14.321], [6.728, 1.001, 6.631], [0.624, 3.317, 6.378], [1.351, 10.296, 14.214], [7.801, 6.996, 9.832], [1.376, 9.923, 9.398], [6.477, 1.127, 8.259], [5.861, 0.139, 9.366], [2.104, 3.833, 13.187], [7.084, 9.962, 10.169], [3.467, 2.41, 11.709], [6.797, 8.0, 7.648], [0.489, 3.549, 9.587], [1.538, 8.068, 6.06], [9.853, 0.628, 8.328], [2.889, 5.972, 6.389], [6.051, 10.086, 6.207], [1.091, 7.711, 12.39], [0.742, 1.983, 9.995], [4.785, 4.361, 5.484], [2.158, 1.152, 13.716], [10.424, 4.821, 12.461], [2.992, 2.475, 13.266], [0.189, 0.494, 9.686], [9.567, 6.902, 5.84], [9.513, 4.016, 10.161], [8.229, 9.92, 11.331], [7.475, 7.06, 11.421], [9.976, 4.324, 5.808], [4.895, 9.647, 8.529], [7.15, 6.618, 8.441], [6.222, 2.207, 5.647], [10.412, 7.243, 13.429], [0.894, 7.8, 10.749], [7.487, 4.775, 5.375], [0.604, 3.731, 7.932], [3.409, 4.463, 6.367], [5.507, 8.925, 7.21], [6.265, 3.812, 5.933], [4.888, 2.427, 10.993], [7.8, 0.479, 12.474], [0.049, 7.833, 8.23], [8.53, 3.042, 12.444], [2.859, 7.511, 6.829], [8.051, 5.615, 11.924], [9.984, 9.557, 6.229], [5.046, 6.002, 14.186], [9.77, 0.587, 6.722], [8.937, 3.665, 22.611], [1.944, 8.916, 22.618], [7.187, 10.33, 23.096], [3.687, 1.27, 24.625], [0.258, 4.972, 20.922], [1.94, 3.234, 20.611], [0.15, 0.686, 19.03], [5.439, 2.417, 24.199], [0.022, 2.455, 20.324], [3.774, 6.299, 17.354], [3.692, 8.961, 24.576], [8.435, 7.477, 20.853], [5.675, 0.964, 19.721], [1.94, 6.194, 22.808], [7.19, 6.521, 24.62], [1.341, 9.532, 18.586], [7.189, 5.08, 23.095], [1.94, 3.666, 22.614], [3.516, 2.142, 21.13], [5.442, 3.663, 22.612], [3.688, 10.329, 23.1], [7.742, 5.492, 20.869], [8.939, 8.914, 22.614], [5.331, 6.137, 16.088], [0.19, 6.52, 24.623], [5.438, 0.942, 22.811], [7.189, 1.271, 24.621], [4.722, 0.564, 15.517], [2.586, 8.251, 16.845], [2.121, 1.801, 19.041], [8.938, 2.418, 24.196], [3.69, 3.712, 24.57], [0.861, 6.963, 17.505], [1.941, 7.665, 24.2], [1.939, 0.944, 22.81], [0.188, 1.272, 24.623], [3.691, 6.519, 24.621], [3.632, 9.74, 20.882], [9.13, 0.088, 17.387], [3.535, 4.787, 21.067], [0.189, 10.331, 23.099], [3.689, 5.08, 23.094], [8.27, 8.547, 17.34], [3.794, 2.672, 16.821], [5.24, 2.856, 20.607], [4.01, 5.77, 19.334], [7.133, 8.918, 20.786], [2.122, 4.435, 18.878], [4.379, 8.183, 15.611], [5.44, 7.666, 24.196], [1.939, 2.417, 24.198], [0.188, 8.962, 24.574], [5.309, 9.213, 19.841], [2.254, 6.985, 19.707], [7.328, 2.605, 20.43], [8.939, 0.941, 22.808], [1.832, 8.925, 20.463], [5.437, 8.914, 22.612], [5.505, 9.615, 16.471], [5.922, 4.202, 16.127], [5.44, 6.192, 22.806], [1.921, 7.003, 15.281], [7.187, 8.963, 24.571], [9.679, 8.227, 15.945], [7.189, 3.714, 24.572], [0.032, 7.609, 20.693], [0.186, 3.713, 24.57], [0.189, 5.081, 23.096], [8.94, 7.666, 24.199], [8.94, 6.193, 22.809], [0.508, 10.331, 20.95], [8.98, 3.803, 20.23], [2.157, 3.016, 17.556], [4.437, 7.567, 13.165], [8.76, 0.398, 19.761], [1.109, 4.117, 16.378], [6.608, 1.528, 17.03], [7.015, 1.864, 14.415], [7.402, 9.661, 15.595], [6.753, 9.701, 18.269], [8.964, 7.378, 18.877], [5.155, 7.245, 19.837], [4.276, 2.784, 14.178], [9.754, 3.692, 16.832], [6.732, 7.409, 16.76], [4.147, 9.178, 18.008], [0.089, 6.783, 15.298], [5.115, 4.096, 19.121], [9.443, 5.33, 15.805], [9.682, 10.412, 10.803], [5.412, 2.4, 15.698], [9.132, 2.588, 15.51], [8.704, 0.654, 15.457], [0.407, 2.083, 17.405], [7.396, 1.23, 18.823], [8.55, 2.851, 18.294], [9.836, 4.86, 18.577], [1.929, 9.707, 15.617], [0.438, 6.348, 19.24]]}, "structure_after_r2SCAN": {"cell_angstrom": [10.5, 10.5, 30.0], "elements": "O O O O O O Si O Si Si Si O O O O O Si Si Si O O O O O O Si Si Si O O O Si O O O O Si O O O O Si O O O O Si Si O O Si Si O O Si O O O O O Si Si Si Si O O O Si O O O Si O O Hf O O Hf Hf Hf O O O Hf O O O O Hf O O O Hf O O Hf O O O O Hf O Hf O O Hf O O O O O O Hf Hf Hf O Hf Hf O O O Hf Hf O Hf O O O Hf O Hf O O O O O O O O Hf Hf O O Hf Ta Sn O O O O O O O O O Ta O O Ta O O O Ta O Sn O Ta O O O Ta", "tags": "010001100100101110101101100111011110100001101111011100001100000110101010222211121121122122122121222111221222211122111111122211121211212121222211111111111111111111111111111", "positions_angstrom": [[2.609, 7.785, 8.412], [8.23, 8.391, 11.95], [5.663, 5.964, 8.629], [4.306, 8.141, 6.464], [8.296, 1.01, 6.301], [5.84, 7.236, 12.026], [7.743, 2.072, 12.672], [8.242, 5.737, 7.624], [5.286, 4.387, 8.563], [9.318, 4.544, 11.693], [10.488, 8.053, 6.578], [6.395, 3.799, 7.554], [1.8, 4.294, 10.41], [2.153, 3.563, 5.844], [5.319, 3.645, 9.966], [2.457, 8.987, 12.814], [1.803, 4.769, 11.979], [8.825, 5.439, 6.138], [1.297, 8.327, 9.192], [3.838, 4.085, 7.901], [5.15, 0.92, 10.434], [2.627, 6.285, 12.144], [0.274, 1.742, 6.134], [6.43, 2.623, 11.962], [10.933, -0.182, 14.028], [6.728, 1.001, 6.631], [0.624, 3.317, 6.378], [2.044, 10.136, 14.053], [7.628, 6.947, 9.926], [1.45, 9.948, 9.304], [6.477, 1.127, 8.259], [5.944, 0.081, 9.353], [2.363, 3.826, 13.166], [7.206, 9.841, 10.037], [3.772, 2.478, 11.724], [6.797, 8.0, 7.648], [0.578, 3.549, 9.566], [1.538, 8.068, 6.06], [9.853, 0.628, 8.328], [2.889, 5.972, 6.389], [6.051, 10.086, 6.207], [1.617, 7.679, 12.254], [0.693, 1.974, 10.025], [4.785, 4.361, 5.484], [2.669, 1.108, 13.7], [10.742, 4.983, 12.343], [3.368, 2.515, 13.281], [0.231, 0.466, 9.644], [9.567, 6.902, 5.84], [9.69, 4.227, 10.118], [8.319, 9.834, 11.224], [7.392, 7.037, 11.534], [9.976, 4.324, 5.808], [4.895, 9.647, 8.529], [7.15, 6.618, 8.441], [6.222, 2.207, 5.647], [11.085, 7.259, 13.404], [1.114, 7.784, 10.717], [7.487, 4.775, 5.375], [0.604, 3.731, 7.932], [3.409, 4.463, 6.367], [5.507, 8.925, 7.21], [6.265, 3.812, 5.933], [5.179, 2.423, 10.995], [8.049, 0.549, 12.24], [0.049, 7.833, 8.23], [8.922, 3.113, 12.331], [2.859, 7.511, 6.829], [8.191, 5.672, 12.011], [9.984, 9.557, 6.229], [5.472, 5.526, 14.152], [9.77, 0.587, 6.722], [9.749, 3.614, 22.297], [2.756, 8.866, 22.304], [8.0, 10.279, 22.782], [4.5, 1.22, 24.311], [1.066, 4.924, 20.56], [2.734, 3.111, 20.331], [0.92, 0.555, 18.73], [6.251, 2.366, 23.885], [0.77, 2.38, 20.018], [4.607, 6.203, 17.058], [4.505, 8.911, 24.262], [9.299, 7.375, 20.594], [6.481, 0.839, 19.493], [2.753, 6.144, 22.494], [8.002, 6.47, 24.306], [2.122, 9.365, 18.256], [8.001, 5.029, 22.781], [2.752, 3.616, 22.3], [4.322, 2.047, 20.765], [6.254, 3.612, 22.298], [4.501, 10.278, 22.786], [8.583, 5.422, 20.533], [9.751, 8.863, 22.3], [6.195, 5.849, 15.931], [1.003, 6.47, 24.308], [6.25, 0.892, 22.496], [8.002, 1.221, 24.307], [5.372, 0.444, 15.175], [3.356, 8.139, 16.709], [2.808, 1.682, 18.743], [9.75, 2.367, 23.882], [4.503, 3.661, 24.256], [1.72, 6.731, 17.084], [2.754, 7.615, 23.886], [2.752, 0.893, 22.496], [1.001, 1.221, 24.309], [4.503, 6.468, 24.307], [4.42, 9.646, 20.556], [9.874, -0.047, 17.08], [4.303, 4.704, 20.75], [1.002, 10.28, 22.785], [4.502, 5.029, 22.78], [9.0, 8.415, 17.118], [4.551, 2.538, 16.773], [6.054, 2.782, 20.324], [4.802, 5.655, 19.052], [7.956, 8.738, 20.436], [2.895, 4.33, 18.592], [5.148, 8.086, 15.15], [6.252, 7.616, 23.882], [2.752, 2.366, 23.884], [1.001, 8.912, 24.26], [6.121, 9.099, 19.592], [3.036, 6.936, 19.248], [8.126, 2.51, 20.125], [9.751, 0.89, 22.494], [2.639, 8.815, 20.18], [6.25, 8.864, 22.297], [6.262, 9.555, 16.129], [6.755, 3.992, 16.003], [6.252, 6.141, 22.492], [2.851, 6.877, 14.83], [7.999, 8.912, 24.257], [10.427, 7.996, 15.793], [8.002, 3.663, 24.258], [0.893, 7.488, 20.436], [0.999, 3.663, 24.255], [1.001, 5.031, 22.782], [9.752, 7.616, 23.885], [9.752, 6.142, 22.494], [1.322, 10.242, 20.608], [9.748, 3.71, 19.907], [2.847, 2.928, 17.287], [4.464, 7.03, 13.541], [9.52, 0.277, 19.449], [1.821, 4.012, 16.051], [7.206, 1.28, 16.778], [7.537, 1.902, 14.247], [8.151, 9.527, 15.29], [7.492, 9.568, 17.978], [9.876, 7.26, 18.587], [5.888, 7.155, 19.559], [4.658, 2.819, 14.183], [10.438, 3.522, 16.503], [7.512, 7.27, 16.488], [4.927, 9.047, 17.66], [0.889, 6.58, 15.214], [5.976, 4.048, 18.844], [10.134, 5.196, 15.505], [9.82, 10.157, 10.704], [6.02, 2.27, 15.496], [9.856, 2.409, 15.143], [9.461, 0.485, 15.17], [1.102, 1.969, 17.089], [8.143, 1.102, 18.53], [9.235, 2.744, 17.936], [10.633, 4.729, 18.231], [2.625, 9.52, 15.428], [1.215, 6.216, 18.968]]}, "run_times": ["melt and quench of 2 cells with the learned potential PET-MAD, 64 runs (171 atoms): 2,475 to 5,397 s each on 4 vCPUs (AMD EPYC, Intel Xeon).", "r²SCAN relaxation, 128 runs (171 atoms): 139 to 2,448 s each on 16 vCPUs (AMD EPYC, Intel Xeon).", "HSE06 single point, 4 runs (171 atoms): 484 to 1,053 s each on 16 vCPUs (AMD EPYC, Intel Xeon)."]}